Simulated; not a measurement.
{"formula": "Hf4MoIr3", "space_group": "I4/mmm", "property": "orbital make-up of the electronic states", "method": {"name": "r²SCAN, with Löwdin's projections of the states", "program": "our DFT code", "known_error": "In our tests on 61 crystals, our DFT code and VASP agreed within 0.05 eV on a centre and 1 point on a share nine times in ten, but another choice of orbitals often changes a share by 10 to 60% of itself, and typically moves a centre by 0.1 eV, or by 0.3 for an early metal's d and 0.7 for a metal's p."}, "notes": ["Our DFT code projects the states on free atoms' orbitals, made orthogonal by Löwdin's method, and our own script averages over energy, so counts and shares are approximate.", "A shell's centre is the mean energy of the middle 80% of its filled states, over all its element's atoms, and its marks are the means around their 10% and 90% points. Its count includes its share of the bonds, so a formally empty shell has one too.", "Energies are from the Fermi level, and states are counted down to −12 eV, or −17 for Hf 5d and Mo 4d. A shell may have gaps between its marks, so its centre is a mean and needn't be a level. Weight in a distant band can pull a mark far out, and the centre too.", "Densities of states are of both spins, and are converged to about 5%, except beside narrow peaks and in dips. Those at the Fermi level are averaged over about 0.1 eV, so beside a steep edge they take in its tail.", "The rest of the states lies in shells that aren't named, such as most elements' outer s, or in no orbital, as between the atoms. Most metals' empty p shells aren't projected on, so their neighbours' counts and shares take in part of that weight.", "These states are calculated without spin–orbit coupling, which would split Hf 5d and Ir 5d."], "structure": {"cell": {"a": 4.656, "c": 12.85}, "sites": [["Hf", "8g", 0, 0.5, 0.125], ["Mo", "2a", 0, 0, 0], ["Ir", "2b", 0, 0, 0.5], ["Ir", "4e", 0, 0, 0.2509]], "relaxed_in": "r²SCAN", "starting_structure": "a calculated one from the Alexandria database"}, "values": {"filled_shells": {"Hf 5d": {"electrons_per_atom": 2.9, "centre_eV": -3.28, "lower_mark_eV": -5.5, "upper_mark_eV": -1.1}, "Mo 4d": {"electrons_per_atom": 5.6, "centre_eV": -1.9, "lower_mark_eV": -4.5, "upper_mark_eV": -1.0}, "Ir 5d": {"electrons_per_atom": 7.9, "centre_eV": -3.7, "lower_mark_eV": -5.2, "upper_mark_eV": -1.9}}, "states_at_the_fermi_level_per_eV_per_atom": 0.34, "mean_states_per_eV_per_atom_in_ranges_from_the_fermi_level": {"−1.5 to 0 eV": 0.61, "−0.3 to 0 eV": 0.32, "0 to 0.3 eV": 0.4, "0 to 1.5 eV": 0.79}, "shares_at_the_fermi_level_percent": {"Hf 5d": 40, "Ir 5d": 33, "Mo 4d": 7, "the rest": 20}, "states_at_the_fermi_level_per_eV_per_atom_of_its_element": {"Hf 5d": 0.27, "Mo 4d": 0.2, "Ir 5d": 0.3}}, "ground_state": {"method": "r²SCAN", "program": "our DFT code", "energy_above_hull_meV_per_atom": 3, "magnetic_order": "none"}, "notes_on_the_results": {"notes": ["Within 1.5 eV of the Fermi level the density of states, per eV and atom and averaged over about 0.1 eV, is highest (1.16) at −1.30 eV. Within 1.5 eV of the Fermi level it is lowest (0.24) at −0.45 eV."]}, "run_times": {"this_property": ["Our DFT code, r²SCAN single point with density of states (8 atoms, 8×8×8 k-mesh, 15×15×15 k-mesh for the density of states): 24 s on 16 vCPUs (AMD EPYC)."]}}